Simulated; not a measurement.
{"formula": "TlCuHfSeS2", "space_group": "Cmcm", "property": "orbital make-up of the electronic states", "method": {"name": "r²SCAN, with Löwdin's projections of the states", "program": "our DFT code", "known_error": "In our tests on 61 crystals, our DFT code and VASP agreed within 0.05 eV on a centre and 1 point on a share nine times in ten, but another choice of orbitals often changes a share by 10 to 60% of itself, and typically moves a centre by 0.1 eV, or by 0.3 for an early metal's d and 0.7 for a metal's p."}, "notes": ["Our DFT code projects the states on free atoms' orbitals, made orthogonal by Löwdin's method, and our own script averages over energy, so counts and shares are approximate.", "A shell's centre is the mean energy of the middle 80% of its filled states, over all its element's atoms, and its marks are the means around their 10% and 90% points. Its count includes its share of the bonds, so a formally empty shell has one too.", "Energies are from the valence-band top, and states are counted down to −12 eV, or −17 for Tl 6s, Tl 6p, Hf 5d, Se 4p and S 3p. A shell may have gaps between its marks, so its centre is a mean and needn't be a level. Weight in a distant band can pull a mark far out, and the centre too.", "The shares of the highest filled and the lowest empty state are means over any states that are degenerate with them. Those within 0.3 eV can differ, since a flatter band nearby can outweigh that state.", "The rest of the states lies in shells that aren't named, such as most elements' outer s, or in no orbital, as between the atoms. Most metals' empty p shells aren't projected on, so their neighbours' counts and shares take in part of that weight.", "These states are calculated without spin–orbit coupling, which would split Hf 5d, Se 4p and Tl 6p.", "The remaining notes are on the crystal's structure and ground state.", "r²SCAN puts Cu's and Ag's filled d levels too high, so such a compound's gap is typically 0.6 to 1.1 eV too narrow, and can close."], "structure": {"cell": {"a": 3.737, "b": 14.544, "c": 10.009}, "sites": [["Tl", "4c", 0, 0.2442, 0.25], ["Cu", "4c", 0, 0.5384, 0.25], ["Hf", "4a", 0, 0, 0], ["Se", "4c", 0, 0.9297, 0.25], ["S", "8f", 0, 0.3841, 0.5531]], "relaxed_in": "r²SCAN", "starting_structure": "a calculated one from the Open Quantum Materials Database"}, "values": {"filled_shells": {"Tl 6s": {"electrons_per_atom": 1.9, "centre_eV": -5.19, "lower_mark_eV": -6.9, "upper_mark_eV": -2.5}, "Tl 6p": {"electrons_per_atom": 0.9, "centre_eV": null, "lower_mark_eV": null, "upper_mark_eV": -1.6}, "Cu 3d": {"electrons_per_atom": 9.7, "centre_eV": -2.61, "lower_mark_eV": -4.1, "upper_mark_eV": -1.1}, "Hf 5d": {"electrons_per_atom": 2.7, "centre_eV": null, "lower_mark_eV": null, "upper_mark_eV": -1.6}, "Se 4p": {"electrons_per_atom": 4.7, "centre_eV": -3.48, "lower_mark_eV": -5.7, "upper_mark_eV": -0.9}, "S 3p": {"electrons_per_atom": 4.7, "centre_eV": -3.58, "lower_mark_eV": -5.6, "upper_mark_eV": -1.4}}, "shares_within_0.3_eV_of_the_valence_band_top_percent": {"Se 4p": 50, "Cu 3d": 29, "S 3p": 14, "Hf 5d": 4, "Tl 6p": 1, "the rest": 2}, "shares_within_0.3_eV_of_the_conduction_band_bottom_percent": {"Hf 5d": 67, "Tl 6p": 11, "S 3p": 9, "Cu 3d": 2, "Se 4p": 2, "the rest": 9}, "shares_of_the_highest_filled_state_percent": {"Se 4p": 56, "Cu 3d": 27, "S 3p": 15, "the rest": 1}, "shares_of_the_lowest_empty_state_percent": {"Hf 5d": 78, "Tl 6p": 9, "S 3p": 6, "the rest": 7}}, "ground_state": {"method": "r²SCAN", "program": "our DFT code", "energy_above_hull_meV_per_atom": 15, "magnetic_order": "none"}, "notes_on_the_results": {"notes": ["Part of Tl 6p lies far down, among the s bands, which pull its lower mark down to −13.7 eV, and can pull its centre too, which comes out at −5.83 eV, so neither is given as a value.", "Part of Hf 5d lies far down, among the s bands, which pull its lower mark down to −11.7 eV, and can pull its centre too, which comes out at −4.40 eV, so neither is given as a value."]}, "run_times": {"this_property": ["Our DFT code, r²SCAN single point with density of states (12 atoms, 192 k-points, 1,350-point k-mesh for the density of states): 54 s on 16 vCPUs (Intel Xeon)."]}}